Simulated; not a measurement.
{"formula": "La2CoNi3Sb4", "space_group": "P-4m2", "property": "orbital make-up of the electronic states", "method": {"name": "r²SCAN, with Löwdin's projections of the states", "program": "our DFT code", "known_error": "In our tests on 61 crystals, our DFT code and VASP agreed within 0.05 eV on a centre and 1 point on a share nine times in ten, but another choice of orbitals often changes a share by 10 to 60% of itself, and typically moves a centre by 0.1 eV, or by 0.3 for an early metal's d and 0.7 for a metal's p."}, "notes": ["Our DFT code projects the states on free atoms' orbitals, made orthogonal by Löwdin's method, and our own script averages over energy, so counts and shares are approximate.", "A shell's centre is the mean energy of the middle 80% of its filled states, over all its element's atoms, and its marks are the means around their 10% and 90% points. Its count includes its share of the bonds, so a formally empty shell has one too.", "Energies are from the Fermi level, and states are counted down to −12 eV, or −17 for La 5d, Sb 5s and Sb 5p. A shell may have gaps between its marks, so its centre is a mean and needn't be a level. Weight in a distant band can pull a mark far out, and the centre too.", "Densities of states are of both spins, and are converged to about 5%, except beside narrow peaks and in dips. Those at the Fermi level are averaged over about 0.1 eV, so beside a steep edge they take in its tail.", "The rest of the states lies in shells that aren't named, such as most elements' outer s, or in no orbital, as between the atoms. Most metals' empty p shells aren't projected on, so their neighbours' counts and shares take in part of that weight.", "The d shell of La is wide enough to take in part of the neighbours' states, so its weight in the filled states and at the Fermi level can be too high.", "The f shell of La is empty in the free atom, so its count is mixed in from other states, and its weight in the filled states and at the Fermi level depends much on the projection.", "These states are calculated without spin–orbit coupling, which would split Sb 5p.", "The remaining notes are on the crystal's structure and ground state.", "r²SCAN puts the magnetic metals Cr, Fe and Co too low in energy beside many of their compounds, so one that has been made can seem unstable, most of all where that element is among its competing phases.", "r²SCAN can give a metal moments that are too large, or that the real one lacks, and can choose the wrong order."], "caution": "The crystal's structure or ground state is in some doubt; see the notes after the results.", "structure": {"cell": {"a": 4.493, "c": 10.088}, "sites": [["La", "2g", 0, 0.5, 0.24], ["Co", "1a", 0, 0, 0], ["Ni", "1b", 0.5, 0.5, 0], ["Ni", "2g", 0, 0.5, 0.6192], ["Sb", "1c", 0.5, 0.5, 0.5], ["Sb", "1d", 0, 0, 0.5], ["Sb", "2g", 0, 0.5, 0.8702]], "relaxed_in": "r²SCAN", "starting_structure": "a calculated one from the Alexandria database"}, "values": {"filled_shells": {"La 5d": {"electrons_per_atom": 2.3, "centre_eV": -2.74, "lower_mark_eV": null, "upper_mark_eV": -0.5}, "La 4f": {"electrons_per_atom": 0.2, "centre_eV": -1.64, "lower_mark_eV": -4.8, "upper_mark_eV": -0.2}, "Co 3d": {"electrons_per_atom": 7.8, "centre_eV": -2.26, "lower_mark_eV": -3.8, "upper_mark_eV": -0.8}, "Ni 3d": {"electrons_per_atom": 9.0, "centre_eV": -2.0, "lower_mark_eV": -3.5, "upper_mark_eV": -1.0}, "Sb 5s": {"electrons_per_atom": 1.6, "centre_eV": -10.05, "lower_mark_eV": -11.6, "upper_mark_eV": -5.4}, "Sb 5p": {"electrons_per_atom": 3.6, "centre_eV": -3.75, "lower_mark_eV": -6.0, "upper_mark_eV": -1.1}}, "states_at_the_fermi_level_per_eV_per_atom": 0.32, "mean_states_per_eV_per_atom_in_ranges_from_the_fermi_level": {"−1.5 to 0 eV": 0.89, "−0.3 to 0 eV": 0.46, "0 to 0.3 eV": 0.23, "0 to 1.5 eV": 0.41}, "shares_at_the_fermi_level_percent": {"Ni 3d": 30, "Sb 5p": 25, "La 5d": 21, "Co 3d": 9, "La 4f": 5, "Sb 5s": 3, "the rest": 7}, "states_at_the_fermi_level_per_eV_per_atom_of_its_element": {"La 5d": 0.33, "La 4f": 0.075, "Co 3d": 0.28, "Ni 3d": 0.32, "Sb 5s": 0.025, "Sb 5p": 0.2}}, "ground_state": {"method": "r²SCAN", "program": "our DFT code", "energy_above_hull_meV_per_atom": 32, "magnetic_order": "antiferromagnetic", "kind_of_order_is_decided_in_this_method": false}, "notes_on_the_results": {"notes": ["Part of La 5d lies far down, among the s bands, which pull its lower mark down to −8.2 eV, so that isn't given as a value.", "Within 1.5 eV of the Fermi level the density of states, per eV and atom and averaged over about 0.1 eV, is highest (1.86) at −1.45 eV. It stays above half of that from −2.38 to −1.07 eV, which reaches beyond those 1.5 eV. Within 1.5 eV of the Fermi level it is lowest (0.21) at +0.20 eV.", "The remaining notes are on the crystal's structure and ground state.", "The magnetic order is undecided, since the lowest states are too close to rank with confidence."]}, "run_times": {"this_property": ["Our DFT code, r²SCAN single point with density of states (20 atoms, 192 k-points, 900-point k-mesh for the density of states, spin-polarised): 3.1 min on 16 vCPUs (AMD EPYC)."]}}